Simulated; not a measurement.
{"formula": "RbAgF3", "space_group": "I4/mcm", "property": "Seebeck coefficient against doping and temperature", "of": {"carriers": "electrons"}, "method": {"name": "Boltzmann equation at a constant relaxation time, on HSE06's bands with spin–orbit coupling, as our own script fitted them to its levels and r²SCAN's", "program": "The DFT code and BoltzTraP2 26.3.1", "known_error": "In our tests on five undoped semimetals at 300 K, it had the wrong sign in two, and missed the measured coefficients by 8 to 79 μV/K, while it gave another, Fe₂VAl, a false gap of about 1 eV. In later tests with the DFT code on ScAs and WSi₂, whose bands overlap by over 1 eV, it had the right signs, and missed their small coefficients by up to 7 μV/K. Our only test on a doped crystal whose bands overlap by over 0.1 eV in r²SCAN was Cu₃SbSe₄, which is really a semiconductor, and there it missed measured coefficients by up to 370 μV/K."}, "notes": ["Each mass is that of one parabolic band with as many electrons and the same conductivity or Seebeck coefficient. Those are of the electrons alone, and count the undoped crystal's own among them.", "The values without an axis are for grains of all orientations side by side.", "While one sign of carrier conducts, the coefficient depends on how the relaxation time changes with energy, and not on its length. The second set of values has scattering in proportion to the density of states, which in doped crystals missed measurements by more, nearly always falling short, and sometimes had the wrong sign. Among undoped semimetals it had the measured sign in CoSi, NbP, NbAs, TaAs and ScAs, but on r²SCAN's bands not in Fe₂VAl.", "Doping only moves the Fermi level in the static crystal's bands, which is crude at 10²¹ per cm³. Phonon drag and polarons are left out, and whether the crystal can be so doped or so heated isn't calculated."], "caution": "Some of these results are doubtful; see the notes after them.", "values": {"net_doping_per_cm3": [1e+18, 1e+19, 1e+20, 1e+21], "seebeck_coefficient_microvolt_per_K": {"300 K": [-8, -8, -7, -2], "600 K": [-10, -10, -10, -5], "900 K": [-5, -5, -6, -4]}, "seebeck_coefficient_with_scattering_by_density_of_states_microvolt_per_K": {"300 K": [6, 6, 6, 8], "600 K": [18, 18, 18, 18], "900 K": [28, 28, 28, 29]}, "seebeck_coefficient_by_axis_microvolt_per_K": {"a": {"300 K": [1, 1, 1, 1], "600 K": [4, 4, 3, 2], "900 K": [10, 10, 9, 6]}, "c": {"300 K": [-15, -15, -14, -4], "600 K": [-21, -20, -20, -11], "900 K": [-18, -18, -17, -12]}}, "conductivity_over_relaxation_time_1e18_per_ohm_m_s": {"300 K": [140, 140, 140, 150], "600 K": [140, 140, 140, 140], "900 K": [140, 140, 140, 140]}, "conductivity_over_relaxation_time_by_axis_1e18_per_ohm_m_s": {"a": {"300 K": [88, 88, 88, 87], "600 K": [88, 88, 88, 87], "900 K": [90, 90, 90, 88]}, "c": {"300 K": [240, 240, 240, 260], "600 K": [230, 230, 230, 260], "900 K": [230, 230, 230, 250]}}, "undoped_seebeck_coefficient_microvolt_per_K": {"300 K": -8, "600 K": -10, "900 K": -5}, "undoped_seebeck_coefficient_with_scattering_by_density_of_states_microvolt_per_K": {"300 K": 6, "600 K": 18, "900 K": 28}, "undoped_seebeck_coefficient_by_axis_microvolt_per_K": {"a": {"300 K": 1, "600 K": 4, "900 K": 10}, "c": {"300 K": -15, "600 K": -21, "900 K": -18}}, "undoped_conductivity_over_relaxation_time_1e18_per_ohm_m_s": {"300 K": 140, "600 K": 140, "900 K": 140}, "undoped_conductivity_over_relaxation_time_by_axis_1e18_per_ohm_m_s": {"a": {"300 K": 88, "600 K": 88, "900 K": 90}, "c": {"300 K": 240, "600 K": 230, "900 K": 230}}, "undoped_carriers_of_each_sign_per_cm3": {"300 K": 1.1e+21, "600 K": 1.2e+21, "900 K": 1.2e+21}, "fermi_level_above_the_conduction_band_bottom_eV": {"300 K": [0.43, 0.44, 0.44, 0.52], "600 K": [0.43, 0.43, 0.44, 0.52], "900 K": [0.42, 0.42, 0.43, 0.51]}, "conductivity_mass_in_electron_masses": {"300 K": [0.38, 0.38, 0.39, 0.52], "600 K": [0.42, 0.42, 0.43, 0.55], "900 K": [0.48, 0.48, 0.49, 0.6]}, "seebeck_mass_in_electron_masses": {"300 K": [0.97, 0.96, 0.91, 0.6], "600 K": [0.94, 0.94, 0.92, 0.72], "900 K": [0.89, 0.89, 0.88, 0.75]}, "highest_power_factor_over_relaxation_time_1e10_W_per_m_K2_s": {"300 K": 1.0, "600 K": 1.4, "900 K": 0.48}, "doping_at_that_power_factor_per_cm3": {"300 K": 1e+17, "600 K": 1e+17, "900 K": 3e+20}, "seebeck_coefficient_at_that_power_factor_microvolt_per_K": {"300 K": -8, "600 K": -10, "900 K": -6}, "overlap_of_these_bands_eV": 0.99}, "structure": {"cell": {"a": 6.179, "c": 8.664}, "sites": [["Rb", "4a", 0, 0, 0.25], ["Ag", "4d", 0, 0.5, 0], ["F", "4b", 0, 0.5, 0.25], ["F", "8h", 0.2415, 0.7415, 0]], "relaxed_in": "r²SCAN", "starting_structure": "a measured one from the Crystallography Open Database"}, "ground_state": {"method": "r²SCAN", "program": "dft", "energy_above_hull_meV_per_atom": 0, "magnetic_order": "none"}, "notes_on_the_results": {"notes": ["The bands are r²SCAN's, corrected by a fit to HSE06's own levels at 54 k-points. Near the edges the fit misses a point that is left out of it by about 18 meV, on average.", "The bands have an overlap of 0.99 eV, against an overlap of 1.06 eV in r²SCAN with spin–orbit coupling. A narrow gap or an overlap can change much with the method, and these results with it.", "Within 0.3 eV of their bottom, the conduction bands have minima at the zone-boundary point k = (0.5, 0, 0.5) (4 valleys). Here k is in the reciprocal axes of the conventional cell. Near the valence band's top the fit misses one of HSE06's own levels by 47 meV. Valleys with a barrier of under 15 meV between them count as one.", "BoltzTraP2 interpolated the bands from 684 k-points that symmetry leaves distinct, and misses further points in and around the overlap by about 2 meV.", "If the real crystal has a gap, even HSE06 may leave it too narrow or closed, since the structure was relaxed without one, which can move the bonds that set it.", "The undoped crystal's own electrons and holes change the coefficient by 10 μV/K or more up to 10²¹ per cm³ at 300 K, up to 10²¹ at 600 K and up to 10²¹ at 900 K, and the second set's often at heavier doping and lower temperature too. Those values hang on the overlap, and on giving electrons and holes the same relaxation time.", "The undoped values hang on the overlap, and the coefficient above all on the assumption that electrons and holes have the same relaxation time. At 300, 600 and 900 K the two sets disagree even in its sign, so the bands alone don't settle it.", "The highest power factor is sought among the dopings of 10¹⁷ to 10²¹ per cm³ that give the coefficient the carriers' own sign, and leave the Fermi level within 0.5 eV of the overlap. At 300 and 600 K it is still rising at one of those limits. At 300, 600 and 900 K its coefficient is under 100 μV/K in size, so the carriers' own conduction of heat would leave a poor thermoelectric.", "The remaining notes are on the crystal's structure and ground state.", "By the formula's charges, there are holes on its Ag or its anions, which r²SCAN may spread too far. So the real crystal may have moments or a gap, as most other salts with such holes do in our calculations."]}, "run_times": {"this_property": ["r²SCAN+SOC single point with band energies, 11 runs (10 atoms, 7×7×7 k-mesh): from 11 s (bands at 8 k-points) to 41 s (bands at 79 k-points) on 16 vCPUs (Intel Xeon), summing to 5.2 min.", "Gaussian-process model of a hybrid's correction to the bands, 4 runs: 1 to 2 s each on 4 vCPUs (AMD EPYC), summing to 7 s.", "HSE06+SOC single point with band energies, 3 runs (10 atoms, 3×3×3 k-mesh, light settings): from 46 s (bands at 15 k-points) to 2.4 min (bands at 18 k-points) on 16 vCPUs, summing to 4.3 min.", "BoltzTraP2, band interpolation and Boltzmann transport (10 atoms, 4 bands, 684 irreducible k-points): 16 s on 4 vCPUs (AMD EPYC).", "BoltzTraP2, band interpolation and search for valleys (10 atoms, 4 bands, 684 irreducible k-points): 14 s on 4 vCPUs (AMD EPYC).", "Together these used 2.6 vCPU-hours."]}}